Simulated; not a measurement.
{"formula": "Na6Mn3Br14", "space_group": "P3", "property": "effective masses", "method": {"name": "r²SCAN+U+rVV10 without spin–orbit coupling or phonons, as the bare bands' conductivity masses, averaged over each edge's carriers at 300 K", "program": "The DFT code and BoltzTraP2 26.3.1"}, "notes": ["A carrier's mass is the harmonic mean over directions.", "The distance to the next band is the least at one k-point, among the states within 0.1 eV of the edge.", "A density-of-states mass is that of one band with both spins which would hold as many carriers.", "Spin–orbit coupling splits a degenerate valence top, and can make the holes' density-of-states mass lighter.", "The moments are held in their order, which a real crystal may have lost at 300 K. Another order, even of nearly the same energy, can halve or double a heavy mass.", "Values are capped at 50 mₑ. A heavier mass is only rough, and the interpolation's noise can make it far too light.", "These masses can depend strongly on the U, and with the same U two codes differed by a quarter in one of our tests. Real carriers in such a crystal may hop as small polarons, which are left out.", "The remaining notes are on the crystal's structure and ground state.", "In our tests on five chlorides and bromides, the gap in r²SCAN with a U was up to 1.5 eV too narrow.", "r²SCAN+U+rVV10 can choose the wrong magnetic order, or give one to a crystal that really has none."], "caution": "Some of these results are doubtful; see the notes after them.", "structure": {"cell": {"a": 10.75, "c": 6.753}, "sites": [["Na", "3d", 0.0616, 0.4668, 0], ["Na", "3d", 0.2467, 0.2074, 0.4973], ["Mn", "1a", 0, 0, 0.0866], ["Mn", "1b", "1/3", "2/3", 0.5962], ["Mn", "1c", "2/3", "1/3", 0.5197], ["Br", "1a", 0, 0, 0.719], ["Br", "1b", "1/3", "2/3", 0.2281], ["Br", "3d", 0.0394, 0.2303, 0.2395], ["Br", "3d", 0.1593, 0.7285, 0.7592], ["Br", "3d", 0.4571, 0.1818, 0.7356], ["Br", "3d", 0.5112, 0.3863, 0.3038]], "relaxed_in": "r²SCAN+U+rVV10 (U = 1.7 eV on Mn)", "starting_structure": "a calculated one from the Alexandria database"}, "values": {"electron_mass_mₑ": 42, "electron_masses_by_direction_mₑ": {"in the ab plane": "over 50", "along c": 30}, "electron_density_of_states_mass_mₑ": 10, "effective_density_of_conduction_states_at_300_K_per_cm3": 8.4e+20, "conduction_bottom_at": "L", "distance_to_the_next_conduction_band_of_its_spin_eV": 0.0, "distance_to_the_conduction_bottom_of_the_other_spin_eV": 2.27, "hole_mass_mₑ": 7.3, "hole_masses_by_direction_mₑ": {"in the ab plane": 16, "along c": 3.5}, "hole_density_of_states_mass_mₑ": 5.8, "effective_density_of_valence_states_at_300_K_per_cm3": 3.5e+20, "valence_top_at": "Γ", "distance_to_the_next_valence_band_of_its_spin_eV": 0.0, "distance_to_the_valence_top_of_the_other_spin_eV": 0.18}, "ground_state": {"method": "r²SCAN+U+rVV10", "program": "dft", "energy_above_hull_meV_per_atom": 75, "magnetic_order": "ferromagnetic", "kind_of_order_is_decided_in_this_method": false}, "notes_on_the_results": {"notes": ["Electrons, whose edge lies at L: 54 mₑ in the ab plane and 29.7 along c, with a harmonic mean of 42.3. Their density-of-states mass, that of one band with both spins which would hold as many carriers as all their valleys do, is 10.4 mₑ. At the edge's own wavevector, the next band of its spin lies 0.03 eV higher. Among the states within 0.1 eV of the edge, that vertical distance falls to zero. The other spin's edge lies about 2.27 eV higher.", "Two bands of one spin meet at the valence top, to within 5 meV.", "The gap of these bands, 0.58 eV, is well under HSE06's, 1.28, but HSE06 can overstate the gaps of such compounds, so either may be the nearer.", "The real crystal may be a metal, without these band edges.", "The remaining notes are on the crystal's structure and ground state.", "The magnetic order is undecided, since the lowest states are too close to rank with confidence.", "The gap depends on the order: in r²SCAN+U+rVV10 and on the same k-points, another state, with a net moment of 3.0 μB per formula unit, has a gap that is 0.08 eV wider."], "on_the_method": {"known_error": "We have no test on magnets or on bands as narrow as its electrons' and holes', whose masses depend strongly on the functional and the U, and whose real carriers often hop as small polarons."}}, "run_times": {"this_property": ["r²SCAN+U+rVV10 single point with band energies, 5 runs (23 atoms, 72 k-points, spin-polarised): from 34 s (bands at 20 k-points) to 3.2 min (bands at 320 k-points) on 16 vCPUs (AMD EPYC), summing to 8.8 min.", "BoltzTraP2, band interpolation and Boltzmann transport (23 atoms, 16 bands, 177 irreducible k-points): 5 s on 4 vCPUs (Intel Xeon).", "Together these used 2.4 vCPU-hours."]}}